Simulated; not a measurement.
{"formula": "C3H6AgClN4", "space_group": "Pnma", "property": "orbital make-up of the electronic states", "method": {"name": "r²SCAN+rVV10, with Löwdin's projections of the states", "program": "our DFT code", "known_error": "In our tests on 61 crystals, our DFT code and VASP agreed within 0.05 eV on a centre and 1 point on a share nine times in ten, but another choice of orbitals often changes a share by 10 to 60% of itself, and typically moves a centre by 0.1 eV, or by 0.3 for an early metal's d and 0.7 for a metal's p."}, "notes": ["Our DFT code projects the states on free atoms' orbitals, made orthogonal by Löwdin's method, and our own script averages over energy, so counts and shares are approximate.", "A shell's centre is the mean energy of the middle 80% of its filled states, over all its element's atoms, and its marks are the means around their 10% and 90% points. Its count includes its share of the bonds, so a formally empty shell has one too.", "What a shell has below the lowest energy that is counted, as in the 2s bands of N, O and F, is left out, so its count can be short.", "Energies are from the valence-band top, and states are counted down to −12 eV. A shell may have gaps between its marks, so its centre is a mean and needn't be a level. Weight in a distant band can pull a mark far out, and the centre too.", "The shares of the highest filled and the lowest empty state are means over any states that are degenerate with them. Those within 0.3 eV can differ, since a flatter band nearby can outweigh that state.", "The rest of the states lies in shells that aren't named, such as most elements' outer s, or in no orbital, as between the atoms. Most metals' empty p shells aren't projected on, so their neighbours' counts and shares take in part of that weight.", "The remaining notes are on the crystal's structure and ground state.", "r²SCAN+rVV10 puts Cu's and Ag's filled d levels too high, so such a compound's gap is typically 0.6 to 1.1 eV too narrow, and can close."], "structure": {"cell": {"a": 6.886, "b": 6.206, "c": 15.028}, "sites": [["Ag", "4c", 0.0083, 0.25, 0.1577], ["C", "4c", 0.0241, 0.25, 0.0195], ["C", "4c", 0.1691, 0.25, 0.5289], ["C", "4c", 0.2639, 0.25, 0.8119], ["N", "4c", 0.1317, 0.25, 0.8869], ["N", "4c", 0.1887, 0.25, 0.9716], ["N", "4c", 0.378, 0.25, 0.5422], ["N", "4c", 0.4453, 0.25, 0.6246], ["H", "4c", 0.1415, 0.25, 0.4576], ["H", "4c", 0.1772, 0.25, 0.7517], ["H", "8d", 0.1087, 0.1054, 0.5593], ["H", "8d", 0.1471, 0.6045, 0.3149], ["Cl", "4c", 0.4265, 0.25, 0.1886]], "relaxed_in": "r²SCAN+rVV10", "starting_structure": "a measured one from the Crystallography Open Database"}, "values": {"filled_shells": {"Ag 4d": {"electrons_per_atom": 9.8, "centre_eV": -2.35, "lower_mark_eV": -4.0, "upper_mark_eV": -0.9}, "C 2p": {"electrons_per_atom": 2.9, "centre_eV": -5.69, "lower_mark_eV": -9.0, "upper_mark_eV": -2.7}, "N 2p": {"electrons_per_atom": 2.6, "centre_eV": -5.44, "lower_mark_eV": -9.7, "upper_mark_eV": -2.7}, "H 1s": {"electrons_per_atom": 0.6, "centre_eV": -5.97, "lower_mark_eV": -9.2, "upper_mark_eV": -3.8}, "Cl 3p": {"electrons_per_atom": 5.7, "centre_eV": -1.99, "lower_mark_eV": -3.6, "upper_mark_eV": -0.7}}, "shares_within_0.3_eV_of_the_valence_band_top_percent": {"Ag 4d": 38, "Cl 3p": 34, "C 2p": 8, "N 2p": 2, "the rest": 18}, "shares_within_0.3_eV_of_the_conduction_band_bottom_percent": {"N 2p": 88, "H 1s": 5, "C 2p": 1, "Cl 3p": 1, "the rest": 4}, "shares_of_the_highest_filled_state_percent": {"Ag 4d": 37, "Cl 3p": 34, "C 2p": 9, "N 2p": 2, "the rest": 17}, "shares_of_the_lowest_empty_state_percent": {"N 2p": 86, "H 1s": 6, "Ag 4d": 1, "C 2p": 1, "the rest": 6}}, "ground_state": {"method": "r²SCAN+rVV10", "program": "our DFT code", "energy_above_hull_meV_per_atom": 354, "magnetic_order": "none"}, "run_times": {"this_property": ["Our DFT code, r²SCAN+rVV10 single point with density of states (60 atoms, 48 k-points, 288-point k-mesh for the density of states): 88 s on 16 vCPUs (AMD EPYC)."]}}